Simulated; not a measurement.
{"film": "NbSi2", "face": "NbSi₂(10-12)", "precursor": "Nb(CH3)3Cl2", "co_reactants": ["SiH2I2"], "about": "A calculated cycle of thermal atomic layer deposition (ALD), in growth on one face of the film itself, so it says nothing of nucleation on another material. Its values are calculated, and use a measurement only where they say so. The precursor and the process may never have been tried, and volatility wasn't calculated. * marks an adsorbed species, (g) a gas and (s) a solid. Formulas show which atoms are joined, and no multiple bonds.", "caveat": "In rev-vdW-DF2's tests of this slab with Cl, CO and an adatom, a finer k-mesh than the energies' moved an energy of adsorption by up to 0.006 eV (0.5%), a wider cell (where the site was the same) by 0.01 eV (1.0%), and more held layers by 0.03 eV (2.5%), where the percentages are of those energies' mean size.", "series": ["Thermal ALD on NbSi₂(10-12) with SiH2I2, in which the metal's precursor changes", "Thermal ALD on NbSi₂(10-12) from Nb(CH3)3Cl2, in which the co-reactant changes", "Thermal ALD from Nb(CH3)3Cl2 and SiH2I2, in which the film or its face changes"], "conditions": "Nb(CH3)3Cl2 at 10 Pa for 2 s, then SiH2I2 at 100 Pa for 10 s, each followed by 5 s in vacuum.", "method": {"slab": "The slab was cut from the crystal at rev-vdW-DF2's lattice (a = 4.810, c = 6.607 Å), and is 7.6 Å thick, with its lowest 52% of atoms held and Si outermost. In rev-vdW-DF2 it had the lowest surface energy, by only 1 to 3%, of 24 endings of 6 low-index faces that aren't polar, each in its smallest cell, at chemical potentials midway between those of the film's equilibria with its two neighbouring solids.", "dft": "Plane-wave PAW DFT in our DFT code. Each adsorbed fragment and each step was calculated alone on a slab about 11 to 14 Å wide. Learned potentials proposed poses and paths, and rev-vdW-DF2 gave the structures and the adsorbates' harmonic vibrations. r²SCAN+rVV10, optB88-vdW and RPBE are single points on those. optB88-vdW is close kin to rev-vdW-DF2, so their agreement shows little. RPBE has no dispersion, and can leave a molecule unbound on those structures, which acts as a false barrier to its landing, so its kinetics means little for bulky precursors.", "network": "The steps were listed by rule: the loss of each ligand, the scissions of small fragments, chosen transfers of H and of ligands, and the ways to volatile products. A step outside that list may be faster. A metal complex or silane that any of our cycles doses is taken only in the pose in which it lands, even where a step makes it on the face. Some have a form that is lower by 0.2 to about 2 eV, so such a step can be far too slow. No step here joins C* to C2*, which can matter. ", "rates": "Harmonic transition-state theory, on the adsorbates' own modes less a saddle's lowest, with those under 50 cm⁻¹ raised to that, and ideal gases with their full entropy. There's no tunnelling, and equivalent paths count once. Diffusion and a molecule's landing in its adsorbed state are assumed to have no barrier. An atom joins or leaves a solid, with no barrier, as a bare adatom. On a flat face a lone one usually lies well above the solid, so the last ligand may leave more easily at a real step or island. A metal atom can also do so with one of the face's O, as at a kink, and in a further run with one halogen. Either can give etching, which may or may not be real. Where DFT's layers of a compound film's own elements, or of Al or Zn, gather into islands, atoms also pass straight between those and the solids, which can speed etching as well as growth, though a step's values are a lone adatom's. Other atoms first have to leave theirs.", "simulation": "Our own mean-field rate equations, with 15 sites a nm² and nothing fitted to measurements, ran from the clean face for up to 100 cycles. Residues can go on building up for thousands, so even a growth that isn't marked as still changing may later fall, or stop. By-products never return, one with a metal, Si or B but no C or H leaves no faster than its vapour pressure in that functional allows (where it isn't also a reactant, and the calculated solids and 100 Pa of O2 can make it up; RPBE's is often many powers of ten above the others', and can give false etching), and the face keeps its structure. In a cycle, residues stay on top and block the face, and a solid that their chemical potentials favour is only noted. The precursor was also run by itself, on the steps that all its cycles on this face share, and once more with its metal's carbides, nitrides, oxides and phosphides free to grow and one atomic layer of the film within reach. Any carbon of its own can also become graphite, with no barrier, in a third such run, and in no other. In those three its own O, and its N except on a nitride, are crowded as its other fragments are. No other solid has a surface of its own, so the model can miss the growth of an oxide that ends a real window. The cycles ended sooner only where they repeated exactly, or were very slow to integrate. Any others are marked as still changing if their deposit varied by over 5% plus 0.005 atoms a nm² in the last 30, unless they swing. A swing's mean can depend on the time steps. The metal and each calculated compound of the film's two elements can grow, with no barrier to nucleation or to mixing, though a bare metal atom reaches a compound only through its pure solid, and one atomic layer of the earlier film can react in each cycle, or in the whole of a reactant's run by itself. Many windows rest on that depth. Si or B that nothing takes up stays adsorbed, so its dose limits itself by assumption. Bare foreign adatoms that are under 1e-20 a site name no solid, unless the face also holds islands of them, or bare carbon chains.", "crowding": "A fragment's binding weakens as in DFT's layers of it, or of one with the same two or more atoms other than H, and steeply beyond the densest, which a small cell can make too sharp for a large ligand. Any other, and NH3, is raised by the layer's spreading pressure times its van der Waals footprint, and if it's volatile by at most its binding. Any attraction in DFT's layers is left out, unless single atoms gather into islands. A gas with a calculated vapour pressure counts as volatile above 1e-4 Pa, a sharp switch that can itself start or stop the growth. Only this cycle's own layers lend their curves, so another cycle on this face may crowd the same fragment differently. A molecule that may lie on top of the layer takes almost no room, so one that evaporates slowly can pile up past a layer. A metal complex's saddle is raised as its reactants are, and any other by the mean of its two sides. There are no hydrogen bonds between unlike species, so NH3 and H2O are hindered too much. In 5678 of our rev-vdW-DF2 calculations of a fragment or a saddle in a layer of another, made after this rule was chosen, the mean rise was 0.52 eV, and 0.80 eV by this rule, whose mean error was 0.50 eV (77% of the rises' mean size). 40% of those layers were of O, CO, Cl or F, and 75% on pure metals. A full layer can jam, since a step's products need their whole size in it, which can give a false lack of growth. Growth can be very sensitive to those sizes: making one residue 7% smaller cut one cycle's a hundredfold, and giving fragments that differ only in H their own sizes, in place of one, moved some onsets by over 200 K, in several functionals alike. The model also assumes that H crowds only H, that bare metal atoms crowd only each other, that a co-reactant's own O, N, halogen, Si, B, Al or Zn species crowd only each other (but for O beside a halide or oxide precursor), and that all the rest crowd each other. In DFT's layers those groups do crowd each other. The assumption stands in for a real layer's defects and for reactions on top of it, so the groups' amounts can add up to more than a real face holds. One further run has a single group."}, "checks_against_measurements": ["This model missed our pass mark against published processes (70% of each outcome right, and temperatures within 50 K, better than guessing their median and 75% in order). So did an earlier version, whose cases guided its changes. It ran at its own doses, on flat faces, and is fitted to no case, but wasn't built blind to any. Growth counted, self-limited or not, at any temperature that the paper tried, unless one foreign solid stayed favoured. The figures are rev-vdW-DF2's. Its new cases are too few for a pass. Of 6 processes that grew the metal, it grew it in 3, but all of those are just old cases with one more dose. In 6 that grew an oxide or a nitride, it grew no metal, but nothing else either. For 7 precursors, its temperatures of decomposition were a mean 219 K from the published ones (42% of the absolute temperature; +162 K with its sign), or 120 K (23%; +40 K) if their carbon can become graphite, against 85 K for guessing their median. Many of the published ones are only upper bounds, and one is disputed. On the old cases, which are no test of the changes, it grew the metal in 19 of the 24 that did (RPBE in 4, and rev-vdW-DF2 in 2 if every adsorbate crowds every other), and wrongly in 3 of the 11 that didn't. It was off by 78 K (16%; +58 K) in 18 lowest reported temperatures of growth, against 47 K for guessing, and by 267 K (50%; +255 K) in 8 of decomposition, or 126 K (24%; +37 K) with graphite, against 86 K. Temperatures outside 50 to 650 °C count as those ends, and without graphite 9 of the 15 precursors didn't decompose below 650 °C. Most of the processes that grew the metal burn the ligands of Ru, Rh or Ir, and none confirms the model's growth from a chloride, or of a silicide or an aluminide.", "Against the tabulated enthalpies of 26 whole reactions of 12 precursors (halides, carbonyls and RuO₄), for each molecule of precursor, the mean absolute error was 1.57 eV (47% of the mean size) in rev-vdW-DF2, 1.59 (47%) in r²SCAN+rVV10, 1.94 (57%) in optB88-vdW and 1.76 (52%) in RPBE. Every one was too far uphill in every method, so the methods' spread doesn't show this error. VASP repeated three of them in all but RPBE, and was a further 0.05 to 0.36 eV uphill (2% to 13% of the error). In rev-vdW-DF2, 93 differences between them of over 0.3 eV (5.1 on average) were 15% off, and 95% had the right sign. So rev-vdW-DF2 missed our pass mark (0.5 eV and 15%). For 3 that burn two precursors' ligands, the mean absolute error was 5.53 eV (8.9% of the mean size) in rev-vdW-DF2, 4.46 (7.1%) in r²SCAN+rVV10, 5.67 (9.1%) in optB88-vdW and 4.88 (7.8%) in RPBE. So rev-vdW-DF2 missed our pass mark (the same).", "Against 15 barriers of small molecules on Ru, Rh, Ir and NiAl, derived from measurements (three are those of functionals that match molecular beams, one of them RPBE), the mean absolute error was 0.41 eV (46% of the mean size) in rev-vdW-DF2, 0.50 (55%) in r²SCAN+rVV10, 0.35 (39%) in optB88-vdW and 0.16 (18%) in RPBE. On average rev-vdW-DF2 put the 7 from the gas 0.56 eV (77%) too low, the 5 splittings on the surface 0.29 eV (31%) too low and the 3 recombinations 0.28 eV (22%) too high. In rev-vdW-DF2, 29 differences between them of over 0.2 eV (0.87 on average) were 58% off, and 86% had the right sign. So rev-vdW-DF2 missed our pass mark (0.2 eV and 25%, with differences under 50% off and 85% right in sign). RPBE met it. Trends between faces are barely tested. No measured case had a halogen, a precursor or a large ligand, or was on Mo or a silicide.", "Against 9 binding energies of H, O and small molecules on Ru, Rh and Ir, derived from measurements, the mean absolute error was 0.33 eV (29% of the mean size) in rev-vdW-DF2, 0.49 (43%) in r²SCAN+rVV10, 0.33 (29%) in optB88-vdW and 0.29 (25%) in RPBE. In rev-vdW-DF2, all of them were too strong. RPBE's error is mostly that of NH₃ and two alkanes, which it binds too weakly or not at all. In rev-vdW-DF2, 7 differences between them of over 0.2 eV (0.61 on average) were 25% off, and 100% had the right sign. So rev-vdW-DF2 missed our pass mark (0.2 eV and 25%, with differences under 50% off and 85% right in sign). Trends between faces are barely tested. No measured case had a halogen, a precursor or a large ligand, or was on Mo or a compound."], "this_network": {"fragments": 86, "steps": {"with a saddle": 124, "with no saddle on their lowest proposed path": 2, "with an estimated top": 8, "dropped, since a fragment of theirs falls apart by itself": 1}, "layers": 13}, "how_steps_are_given": "Each functional's list is the reaction energy and the barrier (electronic, in eV), and log10 of the rate constant per second at 200, 300 and 400 °C. All are for the bare face, and count from reactants that lie apart, so crowding changes them. A rate is the constant times each reactant's coverage, and a landing's is for one site at its dose's pressure. The bonds and the prefactor are rev-vdW-DF2's, and the prefactor goes with the electronic barrier at 300 °C. The lists of fastest steps rank only scissions, chosen transfers and desorption, and not additions or most other reverse steps, which may be faster.", "cycle": {"simulation": "rev-vdW-DF2's at 300 °C", "outcome": "self-limited growth", "its last cycle's balance for each Nb atom, to two figures, without traces but with side reactions, which an endless supply of gas can make huge": "1.1 Nb(CH3)3Cl2(g) + 1600 SiH2I2(g) → NbSi2(s) + 25 SiI4(g) + 0.34 SiHI3(g) + 0.076 SiH2Cl2(g) + 0.72 SiCl2(g) + 0.047 SiH3CH3(g) + 0.83 C2H4(g) + 1500 SiI2(g) + 0.099 SiH3Cl(g) + 45 SiH3I(g) + 0.13 C2H2(g) + 1500 H2(g) + 0.32 SiH4(g) + 1.2 CH4(g) + 0.22 HCl(g) + 0.85 HI(g)", "route": "One closed route along that cycle's net flows, for one unit of NbSi2. Others run beside it, so its net reaction needn't be the balance.", "net": {"reaction": "Nb(CH3)3Cl2(g) + 6 SiH2I2(g) → NbSi2(s) + 3 SiI4(g) + SiCl2(g) + 3/2 C2H4(g) + 15/2 H2(g)", "electronic energy, and free energy at 200, 300 and 400 °C with each gas at 1 bar, in eV": {"rev-vdW-DF2": [0.05, -3.07, -3.62, -4.17], "r²SCAN+rVV10": [0.99, -2.12, -2.67, -3.23], "optB88-vdW": [0.58, -2.54, -3.09, -3.64], "RPBE": [0.9, -2.22, -2.77, -3.33]}, "agreement": "The functionals agree on the sign at 300 °C, where they differ by up to 0.95 eV, or 31% of its mean size.", "by_other_methods": {"about": "Enthalpy at 298 K, partly from measurement. The gases and the solid's free atoms are in each method, in Gaussians, with rev-vdW-DF2's vibrations. The atoms condense by their elements' measured enthalpies of sublimation (CRC Handbook, 2000), and a compound forms from its elements in rev-vdW-DF2. It has no spin–orbit coupling, whose lowering of a heavy atom would put deposition further downhill. No rate or simulation uses it. Against the tabulated enthalpies of 12 reductions of gaseous halides and oxides by H₂, the mean absolute error was 0.46 eV (20% of the mean size) in ωB97M-V, 0.55 (23%) in ωB97M(2) and 0.35 (15%) in CCSD(T). So ωB97M-V missed our pass mark (0.5 eV and 15%). On the 26 reactions by which the slabs' methods were checked, the mean absolute error was 0.72 eV (21% of the mean size) in ωB97M-V, 0.85 (25%) in ωB97M(2) and 0.32 (9.4%) in CCSD(T). On the 3 that burn ligands, the mean absolute error was 1.68 eV (2.7% of the mean size) in ωB97M-V, 1.68 (2.7%) in ωB97M(2) and 0.32 (2.1%) in CCSD(T) (on the 1 that gave a value). No scored case had Rh or Ir.", "enthalpy_at_25_°C_eV": {"CCSD(T)": -0.68, "ωB97M-V": -0.63, "ωB97M(2)": -0.48}}}, "doses": [{"dose": "Nb(CH3)3Cl2", "sum": "Nb(CH3)3Cl2(g) + SiI* + 2 Si* → NbSi2(s) + SiCl2(g) + 15/4 H2(g) + 3/2 CHC* + I*", "steps": [{"step": "Nb(CH3)3Cl2(g) → Nb(CH3)3Cl2*", "rev-vdW-DF2": [-1.72, 0.0, 3.7, 3.7, 3.7], "r²SCAN+rVV10": [-1.68, 0.0, 3.7, 3.7, 3.7], "optB88-vdW": [-1.56, 0.0, 3.7, 3.7, 3.7], "RPBE": [0.41, 0.41, -9.9, -9.0, -8.2]}, {"step": "Nb(CH3)3Cl2* → Nb(CH3)2Cl2* + CH3*", "rev-vdW-DF2": [-1.55, 0.16, 11.4, 11.7, 11.9], "r²SCAN+rVV10": [-1.71, 0.17, 11.3, 11.7, 11.9], "optB88-vdW": [-1.53, 0.16, 11.4, 11.7, 11.9], "RPBE": [-1.63, 0.15, 11.6, 11.9, 12.1], "bonds_at_the_saddle": "Nb–C 3.10 Å", "log10_prefactor": 13.2}, {"step": "Nb(CH3)2Cl2* → Nb(CH3)Cl2* + CH3*", "note": "Its top isn't a converged saddle, but is held where a learned potential's was.", "rev-vdW-DF2": [-1.06, 0.02, 12.5, 12.6, 12.6], "r²SCAN+rVV10": [-1.36, 0.02, 12.5, 12.6, 12.6], "optB88-vdW": [-1.02, 0.01, 12.7, 12.7, 12.7], "RPBE": [-1.37, 0.01, 12.7, 12.7, 12.7], "log10_prefactor": 12.8}, {"step": "Nb(CH3)Cl2* → NbCl2* + CH3*", "rev-vdW-DF2": [-0.48, 0.7, 6.0, 7.3, 8.2], "r²SCAN+rVV10": [-0.35, 0.87, 4.2, 5.8, 6.9], "optB88-vdW": [-0.44, 0.72, 5.8, 7.1, 8.0], "RPBE": [-0.1, 0.56, 7.5, 8.5, 9.3], "bonds_at_the_saddle": "Nb–C 3.29 Å", "log10_prefactor": 13.4}, {"step": "NbCl2* → NbCl* + Cl*", "rev-vdW-DF2": [-0.12, 0.34, 9.9, 10.5, 11.0], "r²SCAN+rVV10": [-0.27, 0.25, 10.8, 11.3, 11.6], "optB88-vdW": [-0.09, 0.31, 10.2, 10.7, 11.1], "RPBE": [-0.66, 0.0, 13.0, 13.1, 13.1], "bonds_at_the_saddle": "Nb–Cl 3.38 Å", "log10_prefactor": 13.5}, {"step": "NbCl* → Nb* + Cl*", "rev-vdW-DF2": [0.78, 1.2, -0.6, 1.6, 3.2], "r²SCAN+rVV10": [0.58, 1.29, -1.5, 0.9, 2.6], "optB88-vdW": [0.82, 1.22, -0.8, 1.4, 3.0], "RPBE": [1.02, 1.38, -2.5, 0.1, 1.9], "bonds_at_the_saddle": "Nb–Cl 3.40 Å", "log10_prefactor": 12.2}, {"step": "SiI* → Si* + I*", "rev-vdW-DF2": [-0.25, 0.42, 7.8, 8.6, 9.2], "r²SCAN+rVV10": [-0.26, 0.51, 6.9, 7.9, 8.5], "optB88-vdW": [-0.29, 0.44, 7.6, 8.5, 9.0], "RPBE": [-0.15, 0.56, 6.4, 7.4, 8.1], "bonds_at_the_saddle": "Si–I 2.62 Å", "log10_prefactor": 12.3}, {"step": "CH3* → CH2* + H*", "times": "3", "rev-vdW-DF2": [0.09, 0.91, 4.4, 5.9, 6.9], "r²SCAN+rVV10": [0.06, 0.94, 4.1, 5.6, 6.7], "optB88-vdW": [0.11, 0.94, 4.1, 5.6, 6.7], "RPBE": [0.25, 0.93, 4.2, 5.7, 6.7], "bonds_at_the_saddle": "C–H 1.76 Å", "log10_prefactor": 13.9}, {"step": "CH2* → CH* + H*", "times": "3", "rev-vdW-DF2": [-0.16, 0.54, 8.4, 9.2, 9.8], "r²SCAN+rVV10": [-0.18, 0.64, 7.4, 8.4, 9.1], "optB88-vdW": [-0.17, 0.58, 8.0, 8.9, 9.5], "RPBE": [-0.1, 0.6, 7.8, 8.7, 9.4], "bonds_at_the_saddle": "C–H 1.62 Å", "log10_prefactor": 14.0}, {"step": "2 CH* → C2H2*", "times": "3/2", "rev-vdW-DF2": [0.37, 1.13, 1.4, 3.5, 5.0], "r²SCAN+rVV10": [0.37, 1.32, -0.6, 1.9, 3.6], "optB88-vdW": [0.4, 1.22, 0.5, 2.7, 4.3], "RPBE": [0.22, 1.16, 1.1, 3.3, 4.8], "bonds_at_the_saddle": "C–C 1.82 Å", "log10_prefactor": 13.4}, {"step": "C2H2* → CHC* + H*", "times": "3/2", "rev-vdW-DF2": [-0.17, 0.88, 5.1, 6.5, 7.5], "r²SCAN+rVV10": [-0.12, 1.09, 2.9, 4.7, 5.9], "optB88-vdW": [-0.15, 0.97, 4.1, 5.7, 6.8], "RPBE": [0.01, 1.08, 3.0, 4.8, 6.0], "bonds_at_the_saddle": "C–H 1.50 Å", "log10_prefactor": 14.2}, {"step": "Cl* + Si* → SiCl*", "rev-vdW-DF2": [0.1, 0.79, 4.6, 6.1, 7.1], "r²SCAN+rVV10": [0.1, 1.0, 2.4, 4.3, 5.5], "optB88-vdW": [0.16, 0.87, 3.8, 5.4, 6.5], "RPBE": [0.0, 0.83, 4.2, 5.8, 6.8], "bonds_at_the_saddle": "Si–Cl 2.62 Å", "log10_prefactor": 13.0}, {"step": "SiCl* + Cl* → SiCl2*", "rev-vdW-DF2": [0.88, 1.09, 1.5, 3.5, 4.9], "r²SCAN+rVV10": [0.96, 1.26, -0.4, 2.0, 3.6], "optB88-vdW": [0.76, 1.07, 1.7, 3.7, 5.1], "RPBE": [0.69, 0.96, 2.9, 4.7, 5.9], "bonds_at_the_saddle": "Si–Cl 2.34 Å", "log10_prefactor": 13.1}, {"step": "SiCl2* → SiCl2(g)", "rev-vdW-DF2": [2.05, 2.05, -4.3, -0.7, 1.8], "r²SCAN+rVV10": [2.34, 2.34, -7.4, -3.3, -0.4], "optB88-vdW": [2.02, 2.02, -4.0, -0.4, 2.0], "RPBE": [1.42, 1.42, 2.5, 4.9, 6.5], "log10_prefactor": 17.3}, {"step": "2 H* → H2*", "times": "15/4", "note": "Its top is the highest of several saddles.", "rev-vdW-DF2": [0.68, 1.35, -0.7, 1.9, 3.7], "r²SCAN+rVV10": [0.78, 1.51, -2.5, 0.4, 2.5], "optB88-vdW": [0.68, 1.31, -0.3, 2.2, 4.0], "RPBE": [0.61, 1.27, 0.1, 2.6, 4.3], "bonds_at_the_saddle": "H–H 0.77 Å", "log10_prefactor": 13.7}, {"step": "H2* → H2(g)", "times": "15/4", "rev-vdW-DF2": [0.23, 0.23, 13.0, 13.1, 13.1], "r²SCAN+rVV10": [0.3, 0.3, 12.4, 12.8, 13.1], "optB88-vdW": [0.16, 0.16, 13.0, 13.1, 13.1], "RPBE": [0.02, 0.02, 13.0, 13.1, 13.1], "log10_prefactor": 15.1}, {"step": "Nb* → Nb(s)", "reaction_energy_eV": {"rev-vdW-DF2": -0.3, "r²SCAN+rVV10": 0.05, "optB88-vdW": -0.34, "RPBE": -0.16}}, {"step": "1/2 Nb(s) + Si* → 1/2 NbSi2(s)", "times": "2", "reaction_energy_eV": {"rev-vdW-DF2": -0.68, "r²SCAN+rVV10": -0.78, "optB88-vdW": -0.56, "RPBE": -0.66}}]}, {"dose": "SiH2I2", "sum": "6 SiH2I2(g) + 3/2 CHC* + I* → 3 SiI4(g) + 3/2 C2H4(g) + 15/4 H2(g) + SiI* + 2 Si*", "steps": [{"step": "SiH2I2(g) → SiH2I2*", "times": "6", "rev-vdW-DF2": [-1.57, 0.0, 4.7, 4.6, 4.6], "r²SCAN+rVV10": [-1.6, 0.0, 4.7, 4.6, 4.6], "optB88-vdW": [-1.5, 0.0, 4.7, 4.6, 4.6], "RPBE": [-0.36, 0.0, 4.0, 3.6, 3.3]}, {"step": "SiH2I2* → SiHI* + H* + I*, with no saddle by assumption", "times": "6", "note": "Many starts of SiH2I2* fell apart as they relaxed on the learned potential PET-MAD, so the simulation lets it split and rejoin with no saddle, beside any path that has one. DFT didn't test that.", "reaction_energy_eV": {"rev-vdW-DF2": -1.01, "r²SCAN+rVV10": -1.11, "optB88-vdW": -0.87, "RPBE": -1.03}}, {"step": "SiHI* → SiI* + H*", "times": "6", "rev-vdW-DF2": [-0.45, 0.02, 13.0, 13.1, 13.1], "r²SCAN+rVV10": [-0.53, 0.03, 13.0, 13.1, 13.1], "optB88-vdW": [-0.45, 0.04, 13.0, 13.0, 13.1], "RPBE": [-0.45, 0.02, 13.0, 13.1, 13.1], "bonds_at_the_saddle": "Si–H 1.94 Å", "log10_prefactor": 13.3}, {"step": "CHC* + H* → CH2C*", "times": "3/2", "rev-vdW-DF2": [0.15, 0.88, 4.0, 5.6, 6.7], "r²SCAN+rVV10": [0.25, 1.0, 2.7, 4.5, 5.8], "optB88-vdW": [0.16, 0.93, 3.5, 5.2, 6.4], "RPBE": [0.12, 0.89, 3.9, 5.5, 6.6], "bonds_at_the_saddle": "C–H 1.48 Å", "log10_prefactor": 13.3}, {"step": "CH2C* + H* → CH2CH*", "times": "3/2", "rev-vdW-DF2": [0.12, 0.86, 4.1, 5.7, 6.8], "r²SCAN+rVV10": [0.0, 0.93, 3.4, 5.1, 6.3], "optB88-vdW": [0.12, 0.91, 3.5, 5.2, 6.4], "RPBE": [-0.11, 0.84, 4.3, 5.9, 7.0], "bonds_at_the_saddle": "C–H 1.54 Å", "log10_prefactor": 13.3}, {"step": "CH2CH* + H* → C2H4*", "times": "3/2", "rev-vdW-DF2": [0.17, 1.02, 2.5, 4.3, 5.6], "r²SCAN+rVV10": [0.25, 1.21, 0.4, 2.6, 4.2], "optB88-vdW": [0.12, 1.0, 2.7, 4.5, 5.8], "RPBE": [0.1, 1.0, 2.6, 4.4, 5.7], "bonds_at_the_saddle": "C–H 1.81 Å", "log10_prefactor": 13.3}, {"step": "C2H4* → C2H4(g)", "times": "3/2", "rev-vdW-DF2": [1.16, 1.16, 5.4, 7.4, 8.8], "r²SCAN+rVV10": [1.36, 1.36, 3.2, 5.7, 7.3], "optB88-vdW": [1.1, 1.1, 6.0, 7.9, 9.3], "RPBE": [0.48, 0.48, 12.6, 13.1, 13.1], "log10_prefactor": 17.6}, {"step": "SiI* → Si* + I*", "times": "2", "values": "as above"}, {"step": "SiI* + I* → SiI2*", "times": "3", "rev-vdW-DF2": [0.95, 1.02, 2.0, 3.9, 5.3], "r²SCAN+rVV10": [0.89, 1.15, 0.7, 2.8, 4.3], "optB88-vdW": [0.92, 0.96, 2.7, 4.5, 5.8], "RPBE": [0.94, 0.99, 2.4, 4.2, 5.5], "bonds_at_the_saddle": "I–Si 2.88 Å", "log10_prefactor": 12.9}, {"step": "SiI2* + I* → SiI3*", "times": "3", "rev-vdW-DF2": [0.62, 0.68, 5.3, 6.6, 7.5], "r²SCAN+rVV10": [0.92, 0.98, 2.1, 4.0, 5.3], "optB88-vdW": [0.49, 0.56, 6.6, 7.7, 8.4], "RPBE": [0.54, 0.63, 5.9, 7.1, 7.9], "bonds_at_the_saddle": "I–Si 3.25 Å", "log10_prefactor": 12.6}, {"step": "SiI3* + I* → SiI4*, with no saddle by assumption", "times": "3", "note": "Many starts of SiI4* fell apart as they relaxed on the learned potential PET-MAD, so the simulation lets it split and rejoin with no saddle, beside any path that has one. DFT didn't test that.", "reaction_energy_eV": {"rev-vdW-DF2": 1.67, "r²SCAN+rVV10": 1.73, "optB88-vdW": 1.58, "RPBE": 1.37}}, {"step": "SiI4* → SiI4(g)", "times": "3", "rev-vdW-DF2": [0.94, 0.94, 7.5, 9.0, 10.1], "r²SCAN+rVV10": [0.85, 0.85, 8.4, 9.8, 10.7], "optB88-vdW": [0.99, 0.99, 7.0, 8.6, 9.7], "RPBE": [-0.3, 0.0, 13.0, 13.1, 13.1], "log10_prefactor": 17.3}, {"step": "2 H* → H2*", "times": "15/4", "values": "as above"}, {"step": "H2* → H2(g)", "times": "15/4", "values": "as above"}]}]}, "competing_reactions": {"fastest_steps_of_each_reactant_and_ligand": {"Nb(CH3)3Cl2*": [{"step": "Nb(CH3)3Cl2* → Nb(CH3)2Cl2* + CH3*", "values": "as above"}, {"step": "Nb(CH3)3Cl2* → Nb(CH3)3Cl* + Cl*", "rev-vdW-DF2": [-0.61, 0.26, 10.9, 11.4, 11.7], "r²SCAN+rVV10": [-0.8, 0.27, 10.9, 11.3, 11.7], "optB88-vdW": [-0.46, 0.27, 10.9, 11.3, 11.7], "RPBE": [-0.93, 0.19, 11.7, 12.0, 12.3], "bonds_at_the_saddle": "Nb–Cl 3.38 Å", "log10_prefactor": 13.7}, {"step": "Nb(CH3)3Cl2* → Nb(CH2)(CH3)2Cl2* + H*", "rev-vdW-DF2": [-0.79, 0.49, 9.0, 9.7, 10.2], "r²SCAN+rVV10": [-0.95, 0.53, 8.6, 9.3, 9.9], "optB88-vdW": [-0.72, 0.5, 8.9, 9.6, 10.1], "RPBE": [-1.09, 0.51, 8.7, 9.5, 10.0], "bonds_at_the_saddle": "C–H 1.76 Å", "log10_prefactor": 14.0}, {"step": "Nb(CH3)3Cl2* → Nb(CH3)3Cl2(g)", "rev-vdW-DF2": [1.72, 1.72, 4.0, 7.0, 9.1], "r²SCAN+rVV10": [1.68, 1.68, 4.4, 7.4, 9.4], "optB88-vdW": [1.56, 1.56, 5.6, 8.4, 10.2], "RPBE": [-0.41, 0.0, 13.0, 13.1, 13.1], "log10_prefactor": 22.1}], "SiH2I2*": [{"step": "SiH2I2* → SiHI* + H* + I*, with no saddle by assumption", "values": "as above"}, {"step": "SiH2I2* → SiH2I* + I*", "rev-vdW-DF2": [-0.83, 0.02, 12.3, 12.3, 12.3], "r²SCAN+rVV10": [-0.85, 0.0, 12.4, 12.4, 12.4], "optB88-vdW": [-0.69, 0.02, 12.2, 12.3, 12.3], "RPBE": [-0.81, 0.06, 11.8, 11.9, 12.0], "bonds_at_the_saddle": "I–Si 3.02 Å", "log10_prefactor": 12.4}, {"step": "SiH2I2* → SiHI2* + H*", "note": "Its lowest proposed path had no saddle. Any further barrier is the height of a pose on that path over the lowest one. In DFT further bonds parted beyond its top.", "rev-vdW-DF2": [-0.19, 0.44, 8.7, 9.4, 9.9], "r²SCAN+rVV10": [-0.16, 0.48, 8.4, 9.1, 9.7], "optB88-vdW": [-0.18, 0.52, 7.9, 8.7, 9.3], "RPBE": [-0.23, 0.31, 10.1, 10.6, 10.9], "log10_prefactor": 13.3}, {"step": "SiH2I2* → SiH2I2(g)", "rev-vdW-DF2": [1.57, 1.57, 0.8, 3.5, 5.4], "r²SCAN+rVV10": [1.6, 1.6, 0.4, 3.2, 5.1], "optB88-vdW": [1.5, 1.5, 1.5, 4.1, 5.9], "RPBE": [0.36, 0.36, 13.0, 13.1, 13.1], "log10_prefactor": 17.3}], "CH3*": [{"step": "CH3* → CH2* + H*", "values": "as above"}, {"step": "CH3* → CH3(g)", "rev-vdW-DF2": [2.55, 2.55, -9.3, -4.8, -1.7], "r²SCAN+rVV10": [2.52, 2.52, -8.9, -4.5, -1.4], "optB88-vdW": [2.48, 2.48, -8.6, -4.2, -1.1], "RPBE": [2.03, 2.03, -3.7, -0.2, 2.3], "log10_prefactor": 17.7}]}, "the_precursor_alone": {"about": "One dose and purge of the precursor on the clean face at 400 °C, in rev-vdW-DF2's simulation.", "gases_given_off_less_taken_up_per_nm2": {"H2(g)": 12, "Nb(CH3)3Cl2(g)": -3.5, "C2H2(g)": 2.4, "HCl(g)": 0.98, "SiCl2(g)": 0.75, "NbCl4(g)": 0.12, "C2H4(g)": 0.086}, "left_on_each_nm2": {"SiCl*": 2.7, "CHC*": 1.9, "Cl*": 1.2, "C2*": 0.81, "Si*": 0.59, "SiCH3*": 0.14}, "one_of_its_routes": "3/7 NbSi2(s) + Nb(CH3)3Cl2(g) → 2/7 Nb5Si3(s) + 3/2 C2H2(g) + 3 H2(g) + 2 Cl*", "steps": [{"step": "Nb(CH3)3Cl2(g) → Nb(CH3)3Cl2*", "values": "as above"}, {"step": "Nb(CH3)3Cl2* → Nb(CH3)2Cl2* + CH3*", "values": "as above"}, {"step": "Nb(CH3)2Cl2* → Nb(CH3)Cl2* + CH3*", "values": "as above"}, {"step": "Nb(CH3)Cl2* → Nb(CH3)Cl* + Cl*", "rev-vdW-DF2": [-0.02, 0.52, 7.6, 8.5, 9.2], "r²SCAN+rVV10": [0.04, 0.71, 5.6, 6.9, 7.8], "optB88-vdW": [0.04, 0.55, 7.3, 8.3, 9.0], "RPBE": [-0.12, 0.46, 8.2, 9.1, 9.7], "bonds_at_the_saddle": "Nb–Cl 3.41 Å", "log10_prefactor": 13.1}, {"step": "Nb(CH3)Cl* → NbCl* + CH3*", "rev-vdW-DF2": [-0.58, 0.57, 7.2, 8.3, 9.0], "r²SCAN+rVV10": [-0.67, 0.68, 6.0, 7.3, 8.2], "optB88-vdW": [-0.57, 0.53, 7.6, 8.6, 9.3], "RPBE": [-0.64, 0.5, 7.9, 8.9, 9.5], "bonds_at_the_saddle": "Nb–C 3.50 Å", "log10_prefactor": 13.3}, {"step": "NbCl* → Nb* + Cl*", "values": "as above"}, {"step": "CH3* → CH2* + H*", "times": "3", "values": "as above"}, {"step": "CH2* → CH* + H*", "times": "3", "values": "as above"}, {"step": "2 CH* → C2H2*", "times": "3/2", "values": "as above"}, {"step": "C2H2* → C2H2(g)", "times": "3/2", "rev-vdW-DF2": [2.67, 2.67, -10.6, -5.8, -2.4], "r²SCAN+rVV10": [2.96, 2.96, -13.6, -8.3, -4.5], "optB88-vdW": [2.61, 2.61, -9.9, -5.2, -1.9], "RPBE": [2.07, 2.07, -4.2, -0.5, 2.1], "log10_prefactor": 17.8}, {"step": "2 H* → H2*", "times": "3", "values": "as above"}, {"step": "H2* → H2(g)", "times": "3", "values": "as above"}, {"step": "Nb* → Nb(s)", "values": "as above"}, {"step": "5/7 NbSi2(s) → 1/7 Nb5Si3(s) + Si*", "times": "2", "reaction_energy_eV": {"rev-vdW-DF2": 0.27, "r²SCAN+rVV10": 0.28, "optB88-vdW": 0.15, "RPBE": 0.23}}, {"step": "1/2 Nb(s) + Si* → 1/2 NbSi2(s)", "times": "2", "values": "as above"}]}, "by_thermodynamics": {"about": "Each reactant's most favourable overall reaction by itself or with the film, whatever its rate, among the calculated solids and this network's gases, by rev-vdW-DF2's free energy at 300 °C.", "Nb(CH3)3Cl2": {"reaction": "5/6 NbSi2(s) + Nb(CH3)3Cl2(g) → 11/6 NbC(s) + 7/6 SiC(s) + 1/2 SiCl4(g) + 9/2 H2(g)", "electronic energy, and free energy at 200, 300 and 400 °C with each gas at 1 bar, in eV": {"rev-vdW-DF2": [-1.34, -3.97, -4.34, -4.73], "r²SCAN+rVV10": [-1.01, -3.64, -4.01, -4.39], "optB88-vdW": [-1.41, -4.04, -4.41, -4.79], "RPBE": [0.0, -2.62, -3.0, -3.38]}, "agreement": "The functionals agree on the sign at 300 °C, where they differ by up to 1.41 eV, or 36% of its mean size."}, "SiH2I2": {"reaction": "SiH2I2(g) → 1/2 Si(s) + 1/2 SiI4(g) + H2(g)", "electronic energy, and free energy at 200, 300 and 400 °C with each gas at 1 bar, in eV": {"rev-vdW-DF2": [-0.11, -0.29, -0.32, -0.35], "r²SCAN+rVV10": [-0.06, -0.24, -0.27, -0.3], "optB88-vdW": [-0.1, -0.27, -0.3, -0.34], "RPBE": [0.06, -0.11, -0.14, -0.17]}, "agreement": "The functionals agree on the sign at 300 °C, where they differ by up to 0.18 eV, or 70% of its mean size."}}, "decomposition_in_the_gas": {"method": "Single points in Gaussian bases in our DFT code, on PBE0-D3(BJ) structures, for the single steps that a search with the learned potential OrbMol-v2 found likeliest. Saddles have transition-state theory's rates, and bonds that break without one a ceiling, from rejoining at every collision. The rates are for 10 Pa of the vapour in 100 Pa of N2, and are forward ones alone, so less is lost where the products rejoin. Surfaces, chains and routes of several steps aren't counted, and can be far faster. Against 5 measured rates of silanes' and aluminium alkyls' eliminations at high pressure, the rates were off by a mean factor of 18.1 in ωB97M-V, 19.8 in PBE0-D3(BJ) and 86.0 in r²SCAN-D4. As free-energy barriers, in ωB97M-V, 8 differences between them of over 0.2 eV (0.68 on average) were 29% off, and 100% had the right sign. So ωB97M-V missed our pass mark (tenfold, with differences under 50% off and 85% right in sign). No transition metal's rate was checked, nor the slowing at low pressure. These rates aren't in the simulation.", "Nb(CH3)3Cl2": {"fastest_at_400_°C": "Nb(CH3)3Cl2 → Nb(CH3)2Cl2 + CH3", "doubts": ["The total lacks Nb(CH3)3Cl2 → Nb(CH3)Cl2 + C2H6, which has no rate but may be faster."], "log10 of a ceiling on the calculated channels' forward rate per second at 200, 300 and 400 °C": {"ωB97M-V": [-1.5, 2.0, 4.1], "PBE0-D3(BJ)": [-1.5, 2.0, 4.1], "r²SCAN-D4": [-1.4, 2.1, 4.1], "ωB97M(2)": [-2.2, 1.2, 3.6], "CCSD(T)": [-1.9, 1.4, 3.7]}}, "SiH2I2": {"fastest_at_400_°C": "SiH2I2 → SiHI + HI", "log10 of the calculated channels' forward rate per second at 200, 300 and 400 °C": {"ωB97M-V": [-13.2, -8.7, -5.7], "PBE0-D3(BJ)": [-14.2, -9.5, -6.2], "r²SCAN-D4": [-14.1, -9.3, -6.1], "ωB97M(2)": [-13.8, -9.3, -6.1], "CCSD(T)": [-13.5, -9.0, -5.8]}}}}, "simulated_growth": {"about": "Simulated every 25 °C. Growth is the metal's atoms a nm² in the last cycle, and counts from 0.15. It's unlimited, as in chemical vapour deposition, if it's over 30 or if a dose of the precursor by itself still deposits over a quarter as much after 200 to 1,900 s of it, on the shared steps, which lack any traps or routes that this cycle's add. That deposit may then still be changing, by tenfold or more. What one reactant deposits otherwise is named at about that share, and etching is a net loss of the metal. Such rates assume an endless supply of gas. Self-limited growth needn't be saturated, since the cycle may clear the residues that stop a reactant by itself. A window is where growth is self-limited, the metal's share of the deposit is within 9 at.% of the film's, the precursor doesn't go on depositing with its residues, and no foreign solid is named. One is named only if it's favoured at the end of every dose (in unlimited growth, of the precursor's), among the elements and the incomplete set of compounds, nearly all binary, that were calculated. The face also has to hold over one atom a nm² of each of its foreign elements, even if only in whole ligands, so a solid may be favoured within a window too. Of several, the one that gains most for each of its atoms is named, though another may be more stable. All four functionals put every checked deposition from a halide, a carbonyl or RuO4 too far uphill, by about half of its enthalpy's mean size, so a lack of growth, or etching, may be false even where they agree.", "doubt": "Any metal from the precursor by itself grows at this compound face's rates, though it would soon cover the face, so such growth may be false. The precursor's carbon has no sink in the model's main runs, so any that stays shuts the face, and limits the growth by assumption. A lack of deposition by the precursor alone, or a window's upper end, is therefore no sign that it's stable. In the other limit, if its carbon can also become graphite with no barrier, which may be too easy, the precursor alone first goes on depositing at 300 °C in rev-vdW-DF2. Only bare C atoms and chains become graphite, so any other fragments can jam the face, and delay that by over 100 K. Near or below the simulated amounts of Si*, DFT's layers rebuild the face or react, so their saturation is unsure, and a real face may go on reacting. Whether rev-vdW-DF2 has a window rests on which adsorbates are assumed to crowd each other.", "rev-vdW-DF2": {"°C": [100, 150, 200, 250, 300, 350, 400], "Nb in a cycle": [0, 0.078, 0.61, 1.5, 2.0, 2.4, 3.3], "Si in a cycle": [0.0084, 0.16, 1.2, 2.9, 4.1, 4.8, 6.7], "Nb from the precursor alone, with no sink for its carbon": [0, 0.017, 0.015, 0.03, 0, 0.0051, 0.0069], "the same if its residues can form solids": [0, 0.017, 0.025, 0.038, 0.15, 0.45, 1.3], "Nb from the precursor alone, if its residues can form solids, and its carbon graphite, with no barrier": [0, 0.017, 0, 0.019, 0.2, 1.1, 4.1], "C left in broken ligands by its first dose": [5.2, 6.1, 6.7, 6.9, 6.8, 6.3, 5.5], "at_150_°C_where_the_cycles_give_no_growth": {"left_on_each_nm2": {"CH2*": 5.4, "SiI*": 4.0, "H*": 2.1, "I*": 1.8}}}, "r²SCAN+rVV10": {"°C": [100, 150, 200, 250, 300, 350, 400], "Nb in a cycle": [0, 0, 0.038, 0.21, 0.93, 1.5, 2.1], "Si in a cycle": [0, 0.0084, 0.076, 0.41, 1.9, 3.0, 4.2], "Nb from the precursor alone, with no sink for its carbon": [0, 0.01, 0, 0.013, 0.018, 0, 0], "the same if its residues can form solids": [0, 0.01, 0, 0.026, 0.024, 0.073, 0.26], "Nb from the precursor alone, if its residues can form solids, and its carbon graphite, with no barrier": [0, 0.01, 0, 0.021, 0.0096, 0.13, 0.66], "still_changing_in_the_last_cycle": "150 °C", "C left in broken ligands by its first dose": [4.7, 5.1, 5.6, 6.7, 6.6, 6.5, 6.2], "at_225_°C_where_the_cycles_give_no_growth": {"left_on_each_nm2": {"SiI*": 4.4, "H*": 2.0, "CH2*": 1.7, "NbCl3*": 1.6}, "most_limiting_step": "None was found within a few cycles, but making Nb(CH3)3Cl2* → Nb(CH3)2Cl2* + CH3* ten times faster both ways helps later. Over the last 20 of 200 more cycles the mean growth is 0.18 with that haste, and 0.12 without. No other step was followed so long."}}, "optB88-vdW": {"outcomes": {"50 to 150 °C": "no growth of NbSi2, with solid SiC favoured", "175 to 275 °C": "self-limited growth, with solid SiC favoured", "425 to 450 °C": "self-limited growth; the precursor by itself deposits more if its residues can form NbC", "475 to 550 °C": "self-limited growth, with solid SiC favoured; the precursor by itself deposits more if its residues can form NbC", "575 to 625 °C": "self-limited growth, with solid C favoured; the precursor by itself deposits more if its residues can form NbC", "650 °C": "self-limited growth, with solid SiC favoured; the precursor by itself deposits more if its residues can form NbC"}, "°C": [100, 150, 200, 250, 300, 350, 400], "Nb in a cycle": [0.019, 0.075, 0.43, 1.3, 1.9, 2.2, 2.7], "Si in a cycle": [0.039, 0.15, 0.87, 2.5, 3.8, 4.4, 5.5], "Nb from the precursor alone, with no sink for its carbon": [0, 0.019, 0.009, 0.02, 0, 0, 0], "the same if its residues can form solids": [0, 0.019, 0.023, 0.024, 0.083, 0.23, 0.66], "Nb from the precursor alone, if its residues can form solids, and its carbon graphite, with no barrier": [0, 0.019, 0.015, 0.022, 0.15, 0.73, 2.5], "still_changing_in_the_last_cycle": "125 °C", "C left in broken ligands by its first dose": [4.6, 5.6, 6.5, 7.0, 6.7, 6.1, 5.5], "at_150_°C_where_the_cycles_give_no_growth": {"left_on_each_nm2": {"CH2*": 5.5, "SiI*": 4.3, "H*": 2.0, "I*": 1.4}}}, "RPBE": {"outcomes": {"50 to 650 °C": "no growth of NbSi2"}, "°C": [100, 150, 200, 250, 300, 350, 400], "Nb in a cycle": [0, 0, -0.024, -0.013, 0, 0, 0], "Si in a cycle": [0, 0, -0.048, -0.025, 0, 0, 0], "Nb from the precursor alone, with no sink for its carbon": [0, 0, 0, 0, 0, 0, 0], "Nb from the precursor alone, if its residues can form solids, and its carbon graphite, with no barrier": [0, 0, 0, 0, 0, 0, 0], "C left in broken ligands by its first dose": [0, 0, 0, 0, 0, 0, 0], "at_400_°C_where_the_cycles_give_no_growth": {"left_on_each_nm2": {"Si*": 14}, "most_limiting_step": "Nb(CH3)3Cl2* → Nb(CH3)3Cl* + Cl*, in the dose and purge of Nb(CH3)3Cl2. Its barrier on the bare face is 0.19 eV. Made ten times faster both ways, it raises the growth a few cycles later from 3.1e-08 to 1e-07, the most of 26 tried that pile up no residue. Over the last 20 of 200 more cycles the mean growth is 1e-07 with that haste, and 3.1e-08 without."}}, "rev-vdW-DF2, if every adsorbate crowds every other": {"50 to 100 °C": "no growth of NbSi2, with solid C favoured", "125 °C": "no growth of NbSi2", "150 °C": "no growth of NbSi2, with solid Nb3I8 favoured", "175 to 200 °C": "no growth of NbSi2", "225 to 275 °C": "etching", "300 °C": "etching; the precursor by itself deposits more if its residues can form NbC", "325 °C": "etching; a dose converts or removes nearly all of the main solid within reach, so the amounts may depend on that assumed depth; the precursor by itself deposits more if its residues can form NbC", "350 to 375 °C": "etching; the precursor by itself deposits more if its residues can form NbC", "400 to 475 °C": "etching; a dose converts or removes nearly all of the main solid within reach, so the amounts may depend on that assumed depth; the precursor by itself deposits more if its residues can form NbC", "500 to 650 °C": "self-limited growth; a dose converts or removes nearly all of the main solid within reach, so the amounts may depend on that assumed depth; the precursor by itself deposits more if its residues can form NbC"}, "rev-vdW-DF2, if a metal atom can join or leave the film with one halogen, as at a kink": {"50 to 100 °C": "no growth of NbSi2, with solid C favoured", "125 to 150 °C": "no growth of NbSi2, with solid SiC favoured", "175 to 250 °C": "self-limited growth, with solid SiC favoured", "400 to 500 °C": "self-limited growth; the precursor by itself deposits more if its residues can form NbC", "525 to 650 °C": "self-limited growth, with solid C favoured; the precursor by itself deposits more if its residues can form NbC"}}, "one_simulated_cycle": {"about": "Cycle 9 of rev-vdW-DF2's simulation at 300 °C, on each nm². Only the largest amounts are given.", "doses": [{"dose": "Nb(CH3)3Cl2", "gases_given_off_less_taken_up": {"H2(g)": 7.1, "Nb(CH3)3Cl2(g)": -2.1, "SiCl2(g)": 1.5, "C2H2(g)": 0.27, "SiH3Cl(g)": 0.17, "SiH2Cl2(g)": 0.15, "C2H4(g)": 0.12}, "left_after_its_purge": {"I*": 5.2, "CHC*": 2.8, "Cl*": 1.4, "C2*": 0.057, "SiCH3*": 0.055}, "change_in_solids": {"NbSi2(s)": 1.7, "Nb5Si3(s)": 0.043, "Nb3Si2(s)": 0.027}}, {"dose": "SiH2I2", "gases_given_off_less_taken_up": {"SiH2I2(g)": -3200, "H2(g)": 3000, "SiI2(g)": 3000, "SiH3I(g)": 92, "SiI4(g)": 52, "CH4(g)": 2.3, "HI(g)": 1.7}, "left_after_its_purge": {"SiI*": 4.6, "Cl*": 1.2, "Si*": 0.93, "I*": 0.81, "CH*": 0.17}, "change_in_solids": {"NbSi2(s)": 0.34, "Nb5Si3(s)": -0.043, "Nb3Si2(s)": -0.027}}]}, "simulated_window_up_to_400_°C": {"rev-vdW-DF2": "250 to 350 °C", "r²SCAN+rVV10": "250 to 400 °C", "optB88-vdW": "300 to 400 °C", "RPBE": "none", "agreement": "The functionals disagree on whether there is one.", "rev-vdW-DF2, if every adsorbate crowds every other": "none", "rev-vdW-DF2, if a metal atom can join or leave the film with one halogen, as at a kink": "275 to 375 °C", "what the precursor's own deposition leaves of each window if its carbon can also become graphite with no barrier": {"rev-vdW-DF2": "250 to 325 °C", "r²SCAN+rVV10": "250 to 375 °C", "optB88-vdW": "300 to 325 °C"}, "caveat": "Within rev-vdW-DF2's window, a long dose of the precursor by itself favours solid NbC. It might go on decomposing on that solid, which the model can't show, so a real window may end far lower.", "solids_within_a_cycle": "At 300 °C rev-vdW-DF2 favours solid C after Nb(CH3)3Cl2, by 0.82 eV an atom. The model keeps such atoms on top, for another dose to remove, so a real film may be less pure, or that solid.", "self-limited growth, without the window's other conditions": {"rev-vdW-DF2": "175 to 400 °C", "r²SCAN+rVV10": "250 to 400 °C", "optB88-vdW": "175 to 400 °C", "RPBE": "none"}}}